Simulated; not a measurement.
{"formula": "La8Au2In", "space_group": "C2/m", "property": "electric field gradients and quadrupole couplings", "method": {"name": "r²SCAN", "program": "dft", "known_error": "These runs use's own PAW data, which differ from the ground state's."}, "notes": ["The gradients are for atoms at rest. Vzz is the tensor's principal value of largest size. A coupling is the size of eQVzz/h, for the isotope's tabulated quadrupole moment Q (Stone, IAEA, INDC(NDS)-0833, 2021). A site's number counts its element's sites in the structure's order.", "Spin–orbit coupling is left out, which can move the gradients at and beside Au and In. In our tests it moved some heavy elements' by next to nothing, and Bi's in Bi₂Se₃ by over half."], "caution": "Some of these results are doubtful; see the notes after them.", "values": {"sites": {"La1": {"Vzz_1e21_V_per_m2": -9.4, "asymmetry": 0.76, "isotope": "139La", "quadrupole_coupling_size_MHz": 46.8, "highest_NQR_line_MHz": 9.42}, "La2": {"Vzz_1e21_V_per_m2": 12.8, "asymmetry": 0.26, "isotope": "139La", "quadrupole_coupling_size_MHz": 63.9, "highest_NQR_line_MHz": 13.6}, "La3": {"Vzz_1e21_V_per_m2": -3.1, "asymmetry": 0.17, "isotope": "139La", "quadrupole_coupling_size_MHz": 15.4, "highest_NQR_line_MHz": 3.3}, "La4": {"Vzz_1e21_V_per_m2": -18.2, "asymmetry": 0.14, "isotope": "139La", "quadrupole_coupling_size_MHz": 90.9, "highest_NQR_line_MHz": 19.4}, "Au": {"Vzz_1e21_V_per_m2": -13.0, "asymmetry": 0.8, "Vzz_axis": "along b", "isotope": "197Au", "quadrupole_coupling_size_MHz": 172, "highest_NQR_line_MHz": 94.9}, "In": {"Vzz_1e21_V_per_m2": -6.01, "asymmetry": 0.28, "isotope": "115In", "quadrupole_coupling_size_MHz": 112, "highest_NQR_line_MHz": 18.6}}}, "structure": {"cell": {"a": 18.339, "b": 5.113, "c": 8.262, "beta": 114.21}, "sites": [["La", "4i", 0.0875, 0, 0.4573], ["La", "4i", 0.1792, 0, 0.9744], ["La", "4i", 0.3148, 0, 0.7082], ["La", "4i", 0.4581, 0, 0.2388], ["Au", "4i", 0.3103, 0, 0.3399], ["In", "2a", 0, 0, 0]], "relaxed_in": "r²SCAN", "starting_structure": "a calculated one from the Alexandria database"}, "ground_state": {"method": "r²SCAN", "program": "dft", "energy_above_hull_meV_per_atom": 28, "magnetic_order": "none"}, "notes_on_the_results": {"notes": ["By Löwdin's projections in the DFT code, Au's d orbitals hold 9.50 electrons, and dxy + dx²−y² − (dxz + dyz)/2 − dz² is −0.01, with z along the axis of Vzz. These counts move charge from anions to cations, so they compare only between sites with like neighbours, and to about 0.03 electron. A positive imbalance makes Vzz more positive, but uneven p orbitals, which aren't counted, often outweigh it.", "The gradient at Au is less sure than the known error says. Those of linear gold(I) were 11 to 38% too small, and those of square-planar gold(III) up to 1.9 mm/s off, most of all where the measured one is near zero.", "At La1, La2, La3, La4 and In, a coarser mesh of k-points may change the gradient by up to a quarter, or by 0.04 × 10²¹ V/m² where it is small."]}, "run_times": {"this_property": ["r²SCAN single point with electric field gradients (11 atoms, 640 k-points): 4.5 min on 4 vCPUs (Intel Xeon).", "r²SCAN single point with electric field gradients on a coarser k-mesh as a check (11 atoms, 240 k-points): 69 s on 4 vCPUs (Intel Xeon).", "r²SCAN single point (11 atoms, 240 k-points): 26 s on 16 vCPUs (AMD EPYC).", "Together these used 30 vCPU-minutes."]}}